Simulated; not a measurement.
{"formula": "LaVO4", "space_group": "I4_1/amd", "property": "Seebeck coefficient against doping and temperature", "of": {"carriers": "holes"}, "method": {"name": "Boltzmann equation at a constant relaxation time, on HSE06's bands with spin–orbit coupling, as our own script fitted them to its levels and r²SCAN's", "program": "The DFT code and BoltzTraP2 26.3.1", "known_error": "In our only tests with gaps over 1 eV in r²SCAN, on three oxides and TiCoSb, whose gaps reach 2.2 eV, it fell short of all 14 measured coefficients, typically by a third."}, "notes": ["BoltzTraP2 interpolated the bands from 112 k-points that symmetry leaves distinct, and misses further points near the edges by about 2 meV.", "Each mass is that of one parabolic band with as many holes and the same conductivity or Seebeck coefficient.", "The values without an axis are for grains of all orientations side by side.", "While one sign of carrier conducts, the coefficient depends on how the relaxation time changes with energy, and not on its length. The second set of values has scattering in proportion to the density of states, which in doped crystals missed measurements by more, nearly always falling short, and sometimes had the wrong sign.", "Doping only moves the Fermi level in the static crystal's bands, which is crude at 10²¹ per cm³. Phonon drag and polarons are left out, and whether the crystal can be so doped or so heated isn't calculated.", "The remaining notes are on the crystal's structure and ground state.", "In our tests on thirteen oxides of pentavalent V, the gap in r²SCAN was from 13% narrower than the measured one to 30% wider, and more often wider."], "caution": "Some of these results are doubtful; see the notes after them.", "values": {"net_doping_per_cm3": [1e+18, 1e+19, 1e+20, 1e+21], "seebeck_coefficient_microvolt_per_K": {"300 K": [747, 549, 352, 162], "600 K": [824, 626, 428, 233], "900 K": [862, 664, 466, 268]}, "seebeck_coefficient_with_scattering_by_density_of_states_microvolt_per_K": {"300 K": [713, 515, 319, 138], "600 K": [794, 596, 398, 205], "900 K": [838, 640, 442, 246]}, "seebeck_coefficient_by_axis_microvolt_per_K": {"a": {"300 K": [746, 548, 350, 159], "600 K": [818, 620, 422, 226], "900 K": [856, 658, 459, 262]}, "c": {"300 K": [750, 552, 354, 169], "600 K": [840, 641, 444, 250], "900 K": [877, 679, 481, 284]}}, "conductivity_over_relaxation_time_1e18_per_ohm_m_s": {"300 K": [0.012, 0.12, 1.2, 11], "600 K": [0.01, 0.1, 1.0, 9.9], "900 K": [0.0091, 0.091, 0.91, 8.9]}, "conductivity_over_relaxation_time_by_axis_1e18_per_ohm_m_s": {"a": {"300 K": [0.014, 0.14, 1.4, 13], "600 K": [0.011, 0.11, 1.1, 11], "900 K": [0.0097, 0.097, 0.97, 9.4]}, "c": {"300 K": [0.0091, 0.091, 0.9, 8.3], "600 K": [0.0083, 0.083, 0.82, 8.1], "900 K": [0.0079, 0.079, 0.79, 7.8]}}, "fermi_level_below_the_valence_band_top_eV": {"300 K": [-0.17, -0.11, -0.05, 0.02], "600 K": [-0.39, -0.27, -0.15, -0.02], "900 K": [-0.62, -0.44, -0.26, -0.08]}, "conductivity_mass_in_electron_masses": {"300 K": [2.3, 2.3, 2.3, 2.5], "600 K": [2.7, 2.7, 2.7, 2.8], "900 K": [3.1, 3.1, 3.1, 3.2]}, "seebeck_mass_in_electron_masses": {"300 K": [7.1, 7.1, 7.1, 6.8], "600 K": [6.5, 6.5, 6.4, 6.3], "900 K": [5.8, 5.8, 5.8, 5.7]}, "highest_power_factor_over_relaxation_time_1e10_W_per_m_K2_s": {"300 K": 30, "600 K": 54, "900 K": 64}, "doping_at_that_power_factor_per_cm3": {"300 K": 1e+21, "600 K": 1e+21, "900 K": 1e+21}, "seebeck_coefficient_at_that_power_factor_microvolt_per_K": {"300 K": 165, "600 K": 233, "900 K": 268}, "gap_of_these_bands_eV": 4.58}, "structure": {"origin_choice": 2, "cell": {"a": 7.468, "c": 6.542}, "sites": [["La", "4a", 0, 0.75, 0.125], ["V", "4b", 0, 0.25, 0.375], ["O", "16h", 0, 0.0731, 0.2087]], "relaxed_in": "r²SCAN", "starting_structure": "a calculated one from the Materials Project"}, "ground_state": {"method": "r²SCAN", "program": "dft", "energy_above_hull_meV_per_atom": 0, "magnetic_order": "none"}, "notes_on_the_results": {"notes": ["The bands are r²SCAN's, corrected by a fit to HSE06's own levels at 38 k-points. Near the edges the fit misses a point that is left out of it by about 1 meV, on average.", "The bands have a gap of 4.58 eV, against a gap of 3.45 eV in r²SCAN with spin–orbit coupling. HSE06 places f bands only roughly, so these results would be unreliable if the narrow f bands of La lay near a band edge, which this calculation doesn't tell.", "Within 0.3 eV of their top, the valence bands have maxima at the zone-boundary point k = (0.5, 0, 0.5) (4 valleys), at a point near k = (0.01, 0, 0.32) (2 valleys, 0.05 eV lower) and at a point near k = (0.01, 0, 0.37) (2 valleys, 0.07 eV lower). Here k is in the reciprocal axes of the conventional cell. Valleys with a barrier of under 15 meV between them count as one.", "The highest power factor is sought among the dopings of 10¹⁷ to 10²¹ per cm³ that give the coefficient the carriers' own sign, and leave the Fermi level within 0.5 eV of the gap. At 600 and 900 K it is still rising at one of those limits."]}, "run_times": {"this_property": ["r²SCAN+SOC single point with band energies, 3 runs (12 atoms, 45 k-points): from 20 s (bands at 30 k-points) to 34 s (bands at 101 k-points) on 16 vCPUs (AMD EPYC), summing to 75 s.", "r²SCAN+SOC single point with band energies, 2 runs (12 atoms, 45 k-points): 15 s (bands at 1 k-point) and 28 s (bands at 6 k-points) on 4 vCPUs (AMD EPYC).", "Gaussian-process model of a hybrid's correction to the bands, 3 runs: 1 s each on 4 vCPUs (Intel Xeon), summing to 3 s.", "HSE06+SOC single point with band energies, 2 runs (12 atoms, 3×3×3 k-mesh, light settings): 4.3 min (bands at 14 k-points) and 5.0 min (bands at 18 k-points) on 16 vCPUs (AMD EPYC).", "BoltzTraP2, band interpolation and Boltzmann transport (12 atoms, 12 bands, 112 irreducible k-points): 7 s on 4 vCPUs (Intel Xeon).", "BoltzTraP2, band interpolation and search for valleys (12 atoms, 12 bands, 112 irreducible k-points): 3 s on 4 vCPUs (Intel Xeon).", "Together these used 2.9 vCPU-hours."]}}